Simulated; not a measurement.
{"formula": "HfTe2", "space_group": "P-3m1", "property": "Raman spectrum", "method": {"name": "harmonic modes at Γ, from force constants by displacements in r²SCAN+rVV10", "program": "The DFT code, with our own scripts for the modes and their symmetries", "known_error": "In our tests on 8 metals, half of 23 measured Raman lines were met within 2.1%, but three were 13 to 15% off."}, "notes": ["The lines' areas aren't calculated.", "The k-points can move a metal's low modes far: in our tests a denser mesh raised one by half in one metal, and made a large imaginary one real in another.", "The values leave out spin–orbit coupling."], "caution": "Some of these results are doubtful; see the notes after them.", "structure": {"cell": {"a": 3.977, "c": 6.757}, "sites": [["Hf", "1a", 0, 0, 0], ["Te", "2d", "1/3", "2/3", 0.258]], "relaxed_in": "r²SCAN+rVV10", "starting_structure": "a calculated one from the Materials Project"}, "values": {"lines_allowed_by_symmetry": 2, "strongest_line_cm-1": null, "strongest_line_percent_of_area": null, "strongest_line_efficiency_1e-9_per_cm_per_sr": null, "total_efficiency_1e-9_per_cm_per_sr": null, "lines": [{"frequency_cm-1": 107, "symmetry": "Eg", "kinetic_energy_and_motion": "Te 100%"}, {"frequency_cm-1": 148, "symmetry": "A1g", "kinetic_energy_and_motion": "Te 100%"}], "optical_modes_by_where_symmetry_allows_them": {"Raman": "A1g + Eg", "infrared": "A2u + Eu"}}, "ground_state": {"method": "r²SCAN+rVV10", "program": "dft", "energy_above_hull_meV_per_atom": 0, "magnetic_order": "none"}, "notes_on_the_results": {"notes": ["In r²SCAN+rVV10 the crystal has no gap, so any laser would be in resonance.", "A separate calculation of its harmonic spectrum, by frozen waves, found no imaginary mode at its own wavevectors.", "The remaining notes are on the crystal's structure and ground state.", "Spin–orbit coupling takes the ground state's density of states at the Fermi level from 0.12 to 0.21 per eV per atom."]}, "run_times": {"this_property": ["r²SCAN+rVV10 finite-difference Γ-point phonons with their ground state (3 atoms, 2,890 k-points): 58 s on 16 vCPUs (AMD EPYC)."]}}